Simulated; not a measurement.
{"formula": "K2SnBi2", "space_group": "C2/m", "property": "orbital make-up of the electronic states", "method": {"name": "r²SCAN+rVV10, with Löwdin's projections of the states", "program": "our DFT code", "known_error": "In our tests on 61 crystals, our DFT code and VASP agreed within 0.05 eV on a centre and 1 point on a share nine times in ten, but another choice of orbitals often changes a share by 10 to 60% of itself, and typically moves a centre by 0.1 eV, or by 0.3 for an early metal's d and 0.7 for a metal's p."}, "notes": ["Our DFT code projects the states on free atoms' orbitals, made orthogonal by Löwdin's method, and our own script averages over energy, so counts and shares are approximate.", "A shell's centre is the mean energy of the middle 80% of its filled states, over all its element's atoms, and its marks are the means around their 10% and 90% points. Its count includes its share of the bonds, so a formally empty shell has one too.", "Energies are from the Fermi level, and states are counted down to −17 eV. A shell may have gaps between its marks, so its centre is a mean and needn't be a level. Weight in a distant band can pull a mark far out, and the centre too.", "Densities of states are of both spins, and are converged to about 5%, except beside narrow peaks and in dips. Those at the Fermi level are averaged over about 0.1 eV, so beside a steep edge they take in its tail.", "The empty d shell of K isn't projected on, though those of Ca, Sr and Ba are. So the other atoms' figures take in part of that weight, and can read up to about a fifth higher than they would beside one of those three.", "The rest of the states lies in shells that aren't named, such as most elements' outer s, or in no orbital, as between the atoms. Most metals' empty p shells aren't projected on, so their neighbours' counts and shares take in part of that weight.", "These states are calculated without spin–orbit coupling, which would split Bi 6p and Sn 5p."], "caution": "The crystal's structure or ground state is in some doubt; see the notes after the results.", "structure": {"cell": {"a": 12.533, "b": 5.736, "c": 11.342, "beta": 115.71}, "sites": [["K", "4i", 0.0023, 0, 0.1722], ["K", "4i", 0.1696, 0, 0.5953], ["Sn", "4i", 0.2889, 0, 0.1572], ["Bi", "4i", 0.3605, 0, 0.936], ["Bi", "4i", 0.4689, 0, 0.6168]], "relaxed_in": "r²SCAN+rVV10", "starting_structure": "a calculated one from the Alexandria database"}, "values": {"filled_shells": {"K 3p": {"electrons_per_atom": 6.0, "centre_eV": -15.15, "lower_mark_eV": -15.2, "upper_mark_eV": -15.1}, "Sn 5s": {"electrons_per_atom": 1.7, "centre_eV": -6.78, "lower_mark_eV": -9.2, "upper_mark_eV": -2.5}, "Sn 5p": {"electrons_per_atom": 2.5, "centre_eV": -2.37, "lower_mark_eV": null, "upper_mark_eV": -0.8}, "Bi 6s": {"electrons_per_atom": 1.8, "centre_eV": -10.75, "lower_mark_eV": -11.8, "upper_mark_eV": -7.3}, "Bi 6p": {"electrons_per_atom": 3.7, "centre_eV": -2.09, "lower_mark_eV": -5.0, "upper_mark_eV": -0.5}}, "states_at_the_fermi_level_per_eV_per_atom": 0.048, "mean_states_per_eV_per_atom_in_ranges_from_the_fermi_level": {"−1.5 to 0 eV": 0.44, "−0.3 to 0 eV": 0.29, "0 to 0.3 eV": 0.077, "0 to 1.5 eV": 0.39}, "shares_at_the_fermi_level_percent": {"Bi 6p": 60, "Sn 5s": 12, "Sn 5p": 12, "Bi 6s": 3, "the rest": 12}, "states_at_the_fermi_level_per_eV_per_atom_of_its_element": {"Sn 5s": 0.03, "Sn 5p": 0.029, "Bi 6s": 0.003, "Bi 6p": 0.072}}, "ground_state": {"method": "r²SCAN+rVV10", "program": "our DFT code", "energy_above_hull_meV_per_atom": 21, "magnetic_order": "none"}, "notes_on_the_results": {"notes": ["Part of Sn 5p lies far down, among the s bands, which pull its lower mark down to −7.3 eV, so that isn't given as a value.", "Within 1.5 eV of the Fermi level the density of states, per eV and atom and averaged over about 0.1 eV, is highest (0.74) at −0.55 eV. It stays above half of that from −0.78 to −0.18 eV. Within 1.5 eV of the Fermi level it is lowest (0.037) at +0.05 eV.", "The remaining notes are on the crystal's structure and ground state.", "The ground state's bands, in r²SCAN+rVV10, touch or overlap only slightly, and that functional can close a real gap.", "Spin–orbit coupling takes the ground state's density of states at the Fermi level from 0.05 to 0.11 per eV per atom."]}, "run_times": {"this_property": ["Our DFT code, r²SCAN+rVV10 single point with density of states (10 atoms, 6×6×6 k-mesh, 13×13×13 k-mesh for the density of states): 2.1 min on 16 vCPUs (Intel Xeon)."]}}